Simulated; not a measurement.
{"material": "amorphous Ti₈₄Zr₁₆ oxide", "nominal_atomic_percent": {"O": 66.67, "Ti": 28.0, "Zr": 5.33}, "how_its_cells_were_made": "The learned potential PET-MAD-S 1.6 cooled 6 melts of about 100 atoms (starting temperature 2900 to 3200 K) at 64 to 71 K/ps, with its pressure corrected to DFT's, to 45% of their starting temperature, and then to 300 K in a few ps. VASP, in r²SCAN+rVV10 without spin, then relaxed each glass's atoms and volume at 0 K. Springs kept the hot anions from pairing. So fast a quench leaves more disorder than a real glass has, and the composition may really crystallise or unmix.", "cell": "Number 1 of 6. One cell's values scatter about the glass's.", "atoms_in_the_cell": {"O": 66, "Ti": 28, "Zr": 5}, "structure": {"method": "A learned potential's quench, last relaxed in r²SCAN+rVV10 by our DFT code.", "cubic_cell_side_angstrom": 10.511, "positions_angstrom": {"O": [[5.91, 9.19, 3.12], [10.04, 7.87, 7.74], [9.07, 5.64, 7.24], [2.78, 8.31, 1.3], [6.49, 6.32, 3.37], [4.11, 6.08, 2.45], [6.34, 0.52, 5.64], [7.19, 7.51, 1.14], [9.04, 8.61, 2.31], [0.2, 9.34, 4.36], [0.51, 9.89, 9.32], [10.17, 1.82, 1.9], [8.63, 1.54, 5.95], [3.16, 3.03, 5.88], [4.57, 2.98, 8.22], [0.68, 9.92, 1.42], [7.62, 6.72, 9.2], [1.81, 2.46, 8.59], [7.67, 5.06, 1.48], [5.72, 9.61, 0.21], [7.07, 6.89, 6.44], [8.27, 3.16, 2.93], [0.65, 4.03, 1.48], [1.7, 5.24, 6.31], [6.51, 1.16, 8.39], [4.92, 6.98, 0.19], [0.86, 1.49, 4.49], [7.52, 2.47, 10.46], [3.29, 0.7, 7.41], [5.51, 3.92, 2.28], [8.63, 9.44, 6.69], [10.35, 3.24, 6.87], [3.04, 2.85, 0.2], [7.4, 3.72, 7.92], [9.5, 5.32, 0.01], [5.19, 1.67, 10.44], [2.25, 7.98, 9.33], [2.51, 5.74, 0.36], [2.71, 2.86, 2.92], [6.75, 3.76, 4.98], [5.42, 5.13, 6.85], [10.5, 6.85, 5.36], [8.64, 5.14, 5.1], [4.94, 7.63, 8.32], [3.16, 10.44, 9.78], [8.41, 8.03, 4.53], [3.25, 5.18, 8.47], [3.41, 0.32, 4.75], [0.74, 5.46, 8.76], [8.32, 0.15, 0.71], [5.67, 4.59, 10.25], [3.73, 0.34, 1.98], [9.72, 7.92, 10.16], [5.66, 1.36, 3.33], [7.47, 9.39, 9.06], [1.77, 7.14, 3.73], [0.81, 0.5, 6.82], [10.18, 2.93, 9.74], [9.11, 0.75, 8.4], [8.79, 0.48, 3.71], [5.08, 8.71, 5.6], [2.25, 8.4, 6.54], [0.38, 4.09, 4.23], [3.76, 6.28, 5.7], [9.19, 6.16, 2.93], [0.47, 7.19, 1.62]], "Ti": [[2.45, 1.37, 5.81], [7.7, 4.89, 3.51], [5.12, 10.23, 4.49], [0.96, 8.57, 0.33], [10.12, 0.34, 5.14], [9.53, 0.05, 1.99], [5.22, 7.2, 6.54], [10.44, 4.75, 5.83], [5.71, 5.49, 1.43], [6.84, 0.54, 10.13], [0.01, 2.03, 8.16], [3.55, 1.8, 9.15], [9.72, 6.28, 8.86], [2.54, 6.64, 2.06], [0.94, 2.89, 2.96], [3.51, 6.63, 9.52], [6.18, 3.22, 9.23], [7.24, 8.02, 3.03], [7.62, 0.49, 7.06], [9.33, 9.34, 8.69], [8.95, 6.69, 1.14], [10.32, 7.7, 3.53], [3.96, 9.68, 0.76], [8.85, 7.47, 6.21], [3.61, 4.57, 6.77], [7.25, 4.84, 6.54], [6.43, 7.83, 9.77], [2.0, 6.94, 5.57]], "Zr": [[9.02, 3.41, 0.92], [4.33, 2.32, 1.88], [1.47, 4.06, 10.09], [7.32, 1.93, 4.27], [2.11, 9.68, 8.04]]}}, "density": {"method": "The volume that VASP's r²SCAN+rVV10 gave after the learned potential's quench.", "known_error": "It was 4% from the measured density (root mean square) in 45 oxide glasses and dense films.", "g_per_cm3": 4.08}, "thermal_conductivity": {"method": "Calculated by the harmonic theory of Allen and Feldman, in r²SCAN+rVV10 without spin, by our plane-wave PAW DFT code. That relaxed the cell's atoms again at its volume, to 0.003 eV/Å, and found its force constants by perturbation theory, at 500 eV and Γ. They were interpolated to 4×4×4 wavevectors, with the long-ranged forces of the Born charges. A mode's diffusivity sums its couplings to the others by the heat flux, and we gave that sum's delta function a Gaussian's standard deviation of 1.2 meV, which is four spacings of the lower half of the modes. The modes have Bose–Einstein statistics, and the structure is frozen at every temperature. Anharmonicity, the long free paths of sound waves, any electrons' heat and a film's interfaces are left out.", "known_error": "It usually reads low, and it failed its check on films. For about 55 bulk oxide glasses at room temperature, it gave a median 0.8 of the measured value, and 0.65 to 1.1 for eight in ten. About a quarter of those were measured as diffusivities, which we multiplied by our own heat capacities. For 19 oxide and nitride films the median was 0.8 too, but that range was 0.5 to 1.6, and it predicted the changes between one laboratory's films no better than assuming none. In–Zn and In–Ga–Zn oxides read 0.45 to 0.75, and no oxide of Hf or Zr could be checked. Other temperatures are nearly unchecked, and the cold values can be much lower still, as Si₃N₄'s was at 100 K.", "at_300_k_w_per_m_k": 1.14, "along_x_y_and_z_at_300_k_w_per_m_k": [1.14, 1.14, 1.16], "by_temperature_w_per_m_k": {"100 K": 0.51, "150 K": 0.75, "200 K": 0.925, "250 K": 1.05, "300 K": 1.14, "400 K": 1.26, "500 K": 1.33, "600 K": 1.37}}, "dielectric_response": {"method": "Perturbation theory in r²SCAN+rVV10 by our DFT code, on a shifted 2×2×2 mesh, with the ions' part from the harmonic modes at Γ. One soft mode can dominate that part in a cell.", "known_error": "These weren't themselves checked against measurements. In 356 oxide cells both constants were a median 2% above those of a method in VASP, whose static constant erred by about 25% against measured oxides. That one was 1.6 to 1.8 times too high for five of nine films with much La or Zr, and only 0.4 to 0.6 of the four highest measured constants, those of Nb₂O₅, SrTa₂O₆, LaLuO₃ and a bismuth borate.", "electronic_dielectric_constant": 5.33, "static_dielectric_constant": 24.3, "mean_born_charges_e": {"O": -2.61, "Ti": 5.16, "Zr": 5.59}}, "run_times": ["r²SCAN+rVV10 relaxation, perturbation theory with a field and Allen–Feldman sums in our DFT code (99 atoms): 482 s on 16 vCPUs (AMD EPYC)."]}